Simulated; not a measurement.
{"case": "Ti in place of Mo at the interface of MoSi₂(110) on Si(001)", "method": "The results below are calculated by density functional theory, and not measured. Each follows the name of its functional. The learned potential PET-MAD relaxed 219 starting structures. From its lowest, r²SCAN in our DFT code (PAW, 500 eV, Gaussian smearing of 0.1 eV) relaxed 12 to 0.02 eV/Å on a shifted 3×2 k-mesh, and gave the listed sites' values on 6×4. The slab has a dipole correction. Its two ends are held, at the distance that PET-MAD's relaxation or else the clean cell gave, unless r²SCAN's stress across it was over 0.3 GPa and so reset that. HSE06, also in our DFT code, ran on the whole cell at r²SCAN's structures. Its value is its difference from r²SCAN on 3×2, added to r²SCAN's. Taking that on 2×1 instead moves the energies and shifts that are given by up to 0.07 eV. For 3 of HSE06's sites our DFT code warned that a state with a gap or unpaired electrons might lie lower, which wasn't pursued. Band edges are the bulk crystal's in the same functional, placed in the cell by the potential at its atoms. For the lower density, only each region's lowest site, and any undistorted rival of a distorted one, were relaxed again by r²SCAN in a wider cell, with spin where they had it and values on 2×3. The meshes leave a change of under about 0.03 eV between the densities unresolved. A site has spin only where a moment is given. Nothing has spin–orbit coupling.", "check_against_measurements": "This method failed its check against measurements: r²SCAN missed 14 segregation and partition energies at silicides and germanides by 0.46 eV (root mean square), against 0.28 eV for guessing zero, though nearly all of those rest on one study each and about half weren't at equilibrium. Its shifts at the lowest site missed 22 measured changes in the effective barrier, mostly at unknown densities of dopant, by 0.26 eV, against 0.29 eV for guessing no change, and had the right sign for only 11 of the 15 that were 0.1 eV or more. No measurement tested the segregation energy from the semiconductor's interior, which site is lowest, the barriers themselves, or any value in HSE06 or at the lower density.", "numerical_checks": "In 24 cases at contacts, r²SCAN single points in VASP came within 0.08 eV of our DFT code's for one segregation energy each and any shift, and a finer k-mesh moved those by up to 0.04 eV. A longer search found no lower site for that energy but for a form of Se in Si that only a dense sheet can take. A slab thinner by a fifth moved four dopants' energies at one contact by up to 0.07 eV from the semiconductor's interior and 0.13 eV from the metal's.", "limits": "This is one ordered interface at 0 K, with one dopant atom in each cell. It has no steps, dislocations, vacancies, clusters or second phases, which can dominate a real sample, and nothing tests whether so much of the dopant would dissolve.", "interface": "Calculated figures here are r²SCAN's, unless another method is named. MoSi₂ (C11b, space group I4/mmm, with a = 3.20 and c = 7.82 Å before straining) is laid with its (110) face on Si(001), and its [1 −1 1] direction along the semiconductor's [1 1 0]. The semiconductor has r²SCAN's own lattice, and the contact is strained to fit it, by +2.3% along that direction and −1.8% across it. This orientation was picked because it fits a small cell, and needn't be the one in which a real film grows. The Si ends in a plane of 6 Si, with 2 bonds between those atoms. The next plane has 2 Si, and the one over it 10 Si and 5 Mo. At the interface, 2 Si lie off the contact's own sites, and are counted with it. The bonds from the semiconductor to the contact, up to 1.2 times the sum of the covalent radii, are 8 Si–Si of 2.41 to 2.62 Å and 6 Si–Mo of 2.50 to 2.71 Å. The slab has 29 Å of the semiconductor under 15 Å of the contact. The contact's far face is held on the strained crystal's sites, and is bare. Hydrogen closes every bond of the semiconductor's far face. The learned potential PET-MAD searched over where each crystal ends and how the two lie, with single atoms of Mo and Si added or removed, and r²SCAN relaxed 10 of its lowest structures. The lowest of those was taken. Short anneals with that potential then found no lower arrangement of the same atoms, and in r²SCAN another is only 0.15 eV higher. The search may have missed a lower structure, and kept only abrupt ones, so any mixing or further reaction of the two crystals is left out. The structure wasn't compared with a measured one.", "definitions": "The segregation energy is that of the cell with Ti on the lowest site found at the interface, less that with it on the lowest found in one side's interior, both in place of Mo. It is negative where the dopant prefers the interface, which reaches from about 3.7 Å under the boundary to 3.2 Å over it. The boundary is the height at which Si, below, meets MoSi₂. The energies in sites count from that lowest site at the interface. Every cell is neutral and has one dopant, so in an interior too the dopants form a sheet. Its carriers can pass to the other side, 1 to 2 nm away, so that reference isn't a bulk crystal's at a set Fermi level. The shift is the doped cell's barrier for electrons less the clean cell's, from the electrostatic potential at the deep atoms of each side, so that it includes any band bending in the first 1 to 2 nm. The barrier for holes changes by as much the other way. A barrier lies between the Fermi level and a band edge of bulk Si, and is negative where the Fermi level is in that band. Ti was also tried in place of Si or as an interstitial, with DFT only where the potential put that near the lowest. Sites that replace different atoms are compared at the chemical potentials that the crystals Si and MoSi₂ set.", "warnings": ["Some of these results are doubtful; see the notes after them."], "dopant_density_in_1e14_per_cm2": 1.12, "segregation_energy_eV": {"from the interior of MoSi₂": {"r2SCAN": -0.38, "HSE06": -0.49}}, "electron_barrier_shift_eV": {"r2SCAN": -0.04, "HSE06": -0.06}, "lowest_site_at_the_interface": {"relaxed_in": "r2SCAN", "place": "the second atomic layer of MoSi₂", "sort": "in place of Mo", "height_over_the_boundary_A": 1.9, "neighbours": "10 Si at 2.54 to 2.71 Å and 2 Mo at 3.22 to 3.34 Å", "replaces_atom": 146}, "barriers_eV": {"r2SCAN": {"clean": {"for electrons": 0.61, "for holes": 0.17}, "doped": {"for electrons": 0.57, "for holes": 0.21}}, "HSE06": {"clean": {"for electrons": 0.82, "for holes": 0.33}, "doped": {"for electrons": 0.76, "for holes": 0.39}}}, "at_a_lower_density_in_r2SCAN": {"dopant_density_in_1e14_per_cm2": 0.56, "segregation_energy_eV": {"from the interior of MoSi₂": -0.33}, "electron_barrier_shift_eV": -0.02, "neighbours_at_the_interface": "10 Si at 2.53 to 2.70 Å and 2 Mo at 3.22 to 3.35 Å"}, "over_all_sorts_of_site_in_r2SCAN": {"lowest_sort": {"at the interface": "in place of Si", "inside Si": "as an interstitial", "inside MoSi₂": "in place of Mo"}, "segregation_energy_eV": {"from the interior of Si": -2.9, "from the interior of MoSi₂": -0.67}, "electron_barrier_shift_eV": -0.13}, "sites": [{"relaxed_in": "r2SCAN", "place": "the interior of Si", "sort": "as an interstitial", "height_over_the_boundary_A": -13.9, "neighbours": "10 Si at 2.46 to 2.78 Å", "moment_muB": {"r2SCAN": 2.5}, "counts_as_the_interface": false, "energy_eV": {"r2SCAN": 2.61}, "raises_the_upper_ends_levels_against_the_lowers_by_eV": {"r2SCAN": 0.62}}, {"relaxed_in": "r2SCAN", "place": "the interface", "sort": "as an interstitial", "height_over_the_boundary_A": -0.1, "neighbours": "10 Si at 2.47 to 3.08 Å and 2 Mo at 3.12 to 3.14 Å", "counts_as_the_interface": true, "energy_eV": {"r2SCAN": -0.19}, "electron_barrier_shift_eV": {"r2SCAN": -0.24}}, {"relaxed_in": "r2SCAN", "place": "the first atomic layer of MoSi₂", "sort": "in place of Si", "height_over_the_boundary_A": 0.0, "neighbours": "7 Si at 2.45 to 2.91 Å and 2 Mo at 3.04 to 3.07 Å", "replaces_atom": 191, "moved_off_that_site_A": 0.4, "counts_as_the_interface": true, "energy_eV": {"r2SCAN": -0.29, "HSE06": -0.17}, "electron_barrier_shift_eV": {"r2SCAN": -0.13, "HSE06": -0.14}}, {"relaxed_in": "r2SCAN", "place": "the second atomic layer of MoSi₂", "sort": "in place of Mo", "height_over_the_boundary_A": 1.9, "neighbours": "10 Si at 2.54 to 2.71 Å and 2 Mo at 3.22 to 3.34 Å", "replaces_atom": 146, "counts_as_the_interface": true, "energy_eV": {"r2SCAN": 0.0, "HSE06": 0.0}, "electron_barrier_shift_eV": {"r2SCAN": -0.04, "HSE06": -0.06}}, {"relaxed_in": "r2SCAN", "place": "the second atomic layer of MoSi₂", "sort": "in place of Mo", "height_over_the_boundary_A": 1.9, "neighbours": "10 Si at 2.52 to 2.96 Å and 2 Mo at 3.24 to 3.33 Å", "replaces_atom": 173, "counts_as_the_interface": true, "energy_eV": {"r2SCAN": 0.18}, "electron_barrier_shift_eV": {"r2SCAN": 0.01}}, {"relaxed_in": "r2SCAN", "place": "the second atomic layer of MoSi₂", "sort": "in place of Mo", "height_over_the_boundary_A": 1.9, "neighbours": "10 Si at 2.57 to 2.80 Å and 2 Mo at 3.27 to 3.34 Å", "replaces_atom": 164, "counts_as_the_interface": true, "energy_eV": {"r2SCAN": 0.02, "HSE06": -0.01}, "electron_barrier_shift_eV": {"r2SCAN": -0.01, "HSE06": 0.01}}, {"relaxed_in": "r2SCAN", "place": "the second atomic layer of MoSi₂", "sort": "in place of Mo", "height_over_the_boundary_A": 1.9, "neighbours": "10 Si at 2.58 to 2.70 Å and 2 Mo at 3.22 to 3.26 Å", "replaces_atom": 155, "counts_as_the_interface": true, "energy_eV": {"r2SCAN": 0.3}, "electron_barrier_shift_eV": {"r2SCAN": 0.0}}, {"relaxed_in": "r2SCAN", "place": "the interior of MoSi₂", "sort": "in place of Mo", "height_over_the_boundary_A": 8.8, "neighbours": "10 Si at 2.56 to 2.62 Å and 4 Mo at 3.19 to 3.20 Å", "replaces_atom": 229, "counts_as_the_interface": false, "energy_eV": {"r2SCAN": 0.38, "HSE06": 0.49}}], "change_in_an_electrons_potential_energy": {"about": "In r²SCAN, with the dopant on that lowest site: the median over the other atoms in slices of 4 Å, against the deep atoms of Si.", "height_over_the_boundary_A": [-29, -26, -22, -18, -14, -10, -6, -2, 2, 5, 10, 14], "eV": [0.0, 0.0, 0.0, 0.0, 0.0, 0.0, 0.0, 0.02, 0.06, 0.06, 0.04, 0.03]}, "structures": {"about": "Cartesian positions in Å, both relaxed in r²SCAN. The doped one has the lowest site at the interface, and began from PET-MAD's relaxed structure. Atoms count from 1.", "cell": [[-7.6993, 0.0, 0.0], [-3.8496, -11.5489, 0.0], [0.0, 0.0, 58.7172]], "boundary_z": 36.64, "held_atoms": [1, 2, 9, 10, 17, 18, 25, 26, 33, 34, 41, 42, 49, 50, 51, 52, 53, 54, 55, 56, 57, 58, 59, 60, 198, 199, 200, 201, 202, 203, 210, 211, 212, 213, 214, 215, 222, 223, 224, 225, 226, 227, 234, 235, 236, 237, 238, 239, 246, 247, 248, 249, 250, 251], "clean": ["Si -3.856 -9.312 7.873", "Si -5.780 -1.961 9.158", "Si -5.780 -0.032 10.518", "Si -3.855 -3.843 11.878", "Si -3.855 -1.918 13.239", "Si -1.930 -5.771 14.599", "Si -1.930 -3.846 15.961", "Si -7.704 -7.695 17.320", "Si -3.856 -5.462 7.873", "Si -9.630 -9.660 9.159", "Si -9.630 -7.731 10.518", "Si -7.705 -11.543 11.878", "Si -7.705 -9.618 13.238", "Si -1.930 -1.921 14.600", "Si -5.779 -11.545 15.961", "Si -7.704 -3.846 17.322", "Si -7.705 -9.312 7.873", "Si -1.931 -1.961 9.158", "Si -1.931 -0.032 10.518", "Si -7.705 -3.843 11.878", "Si -7.705 -1.918 13.239", "Si -5.780 -5.771 14.599", "Si -5.780 -3.846 15.961", "Si -3.855 -7.696 17.321", "Si -7.705 -5.462 7.873", "Si -5.781 -9.660 9.159", "Si -5.780 -7.731 10.518", "Si -3.855 -11.543 11.878", "Si -3.855 -9.618 13.238", "Si -5.780 -1.921 14.600", "Si -9.629 -11.545 15.961", "Si -3.855 -3.846 17.322", "Si -7.705 -1.613 7.873", "Si -5.780 -5.810 9.159", "Si -5.780 -3.881 10.518", "Si -3.855 -7.693 11.878", "Si -3.855 -5.768 13.238", "Si -9.629 -9.621 14.599", "Si -9.630 -7.696 15.960", "Si -7.704 -11.544 17.322", "Si -3.856 -1.613 7.873", "Si -9.630 -5.810 9.159", "Si -1.930 -3.881 10.518", "Si -7.705 -7.693 11.878", "Si -7.705 -5.768 13.238", "Si -5.780 -9.621 14.599", "Si -5.780 -7.696 15.959", "Si -3.854 -11.544 17.322", "H -3.856 -7.839 7.670", "H -3.856 -9.879 6.500", "H -3.855 -6.029 6.500", "H -3.856 -3.989 7.670", "H -7.705 -7.839 7.670", "H -7.705 -9.879 6.500", "H -7.705 -3.989 7.671", "H -7.705 -6.029 6.500", "H -7.705 -0.140 7.669", "H -7.705 -2.180 6.500", "H -3.856 -0.140 7.670", "H -3.856 -2.179 6.500", "Si -7.704 -5.772 18.683", "Si -5.779 -9.619 20.045", "Si -5.778 -7.695 21.409", "Si -3.854 -11.541 22.764", "Si -3.854 -9.621 24.134", "Si -5.785 -1.925 25.479", "Si -5.780 -0.010 26.845", "Si -3.849 -3.821 28.200", "Si -7.704 -1.921 18.682", "Si -5.779 -5.772 20.044", "Si -5.779 -3.847 21.402", "Si -3.854 -7.694 22.774", "Si -3.852 -5.767 24.134", "Si -9.625 -9.623 25.494", "Si -9.617 -7.693 26.849", "Si -3.863 -0.011 28.216", "Si -3.855 -5.772 18.683", "Si -9.629 -9.618 20.045", "Si -9.629 -7.695 21.410", "Si -7.705 -11.545 22.766", "Si -7.702 -9.623 24.131", "Si -1.932 -1.921 25.478", "Si -1.936 -0.008 26.852", "Si -7.713 -3.837 28.231", "Si -3.854 -1.920 18.682", "Si -1.930 -5.773 20.044", "Si -1.930 -3.847 21.402", "Si -7.702 -7.695 22.771", "Si -7.700 -5.766 24.128", "Si -5.780 -9.624 25.497", "Si -5.778 -7.690 26.848", "Si -0.005 -0.020 28.202", "Si -7.704 -9.618 18.683", "Si -1.929 -1.920 20.044", "Si -5.780 -11.544 21.404", "Si -7.704 -3.845 22.762", "Si -7.707 -1.919 24.118", "Si -5.779 -5.762 25.495", "Si -5.787 -3.834 26.859", "Si -3.848 -7.688 28.197", "Si -3.854 -9.619 18.683", "Si -5.779 -1.920 20.044", "Si -9.629 -11.543 21.404", "Si -3.854 -3.849 22.763", "Si -3.858 -1.925 24.121", "Si -1.922 -5.766 25.491", "Si -1.924 -3.835 26.847", "Si -7.695 -7.692 28.221", "Si -3.836 -1.923 29.603", "Si -1.973 -5.756 30.933", "Si -1.922 -3.853 32.334", "Si -7.795 -7.653 33.459", "Si -7.775 -5.882 34.981", "Si -6.288 -8.710 36.560", "Si -7.705 -9.632 29.564", "Si -1.915 -1.905 30.991", "Si -5.693 -11.505 32.349", "Si -7.692 -3.898 33.704", "Si -7.542 -2.010 35.078", "Si -5.976 -6.318 36.410", "Si -7.694 -1.919 29.611", "Si -5.763 -5.743 30.910", "Si -5.752 -3.871 32.350", "Si -4.010 -7.735 33.654", "Si -3.949 -5.806 35.091", "Si -9.625 -8.876 36.279", "Si -3.852 -9.633 29.526", "Si -5.756 -1.939 30.973", "Si -9.564 -11.528 32.285", "Si -3.821 -3.825 33.734", "Si -3.722 -1.792 35.027", "Si -9.705 -6.485 36.242", "Si -3.859 -5.746 29.537", "Si -9.650 -9.627 30.901", "Si -9.777 -7.708 32.252", "Si -7.647 -11.451 33.667", "Si -7.757 -9.443 34.928", "Si -1.781 -1.751 36.389", "Si -7.719 -5.766 29.590", "Si -5.757 -9.648 30.892", "Si -5.836 -7.704 32.189", "Si -7.574 -0.044 33.706", "Si -3.810 -9.670 35.106", "Si -5.587 -1.819 36.459", "Si -7.582 -3.050 38.649", "Mo -10.034 -7.574 38.612", "Si -8.727 -5.231 38.451", "Si -1.766 -1.847 40.937", "Mo -4.283 -6.435 40.936", "Si -3.026 -4.115 40.914", "Si -3.675 -0.670 43.191", "Mo -6.232 -5.285 43.190", "Si -4.949 -2.950 43.187", "Si -3.536 -5.362 38.739", "Mo -6.191 -9.890 38.767", "Si -4.864 -7.569 38.569", "Si -5.599 -4.145 40.949", "Mo -8.162 -8.740 40.895", "Si -6.857 -6.423 40.871", "Si -7.522 -2.990 43.167", "Mo -10.075 -7.588 43.182", "Si -8.795 -5.267 43.167", "Si -3.630 -9.902 38.716", "Mo -2.417 -2.957 38.682", "Si -1.130 -0.745 38.779", "Si -5.584 -8.735 40.898", "Mo -4.311 -1.810 40.958", "Si -6.887 -11.038 40.931", "Si -7.519 -7.608 43.149", "Mo -6.235 -0.658 43.192", "Si -8.792 -9.876 43.158", "Si -7.470 -7.570 38.577", "Mo -6.272 -0.667 38.702", "Si -8.763 -9.938 38.477", "Si -9.408 -6.447 40.850", "Mo -4.311 -11.044 40.942", "Si -3.007 -8.715 40.914", "Si -3.665 -5.300 43.170", "Mo -6.231 -9.895 43.188", "Si -4.942 -7.570 43.176", "Si -3.705 -0.643 38.687", "Mo -6.192 -5.267 38.728", "Si -5.084 -2.856 38.810", "Si -9.449 -11.054 40.876", "Mo -8.165 -4.115 40.942", "Si -6.892 -1.793 40.904", "Si -3.665 -9.913 43.171", "Mo -2.387 -2.968 43.197", "Si -1.095 -0.643 43.184", "Si -4.937 -10.931 36.826", "Si -4.473 -4.067 36.985", "Si -9.444 -11.068 45.432", "Mo -8.157 -4.126 45.445", "Si -6.870 -1.796 45.433", "Si -3.668 -9.914 47.696", "Mo -2.382 -2.969 47.702", "Si -1.094 -0.642 47.696", "Si -5.594 -8.762 49.956", "Mo -4.307 -1.814 49.956", "Si -6.870 -11.035 49.956", "Si -7.518 -7.607 52.217", "Mo -6.231 -0.659 52.217", "Si -8.794 -9.880 52.217", "Si -1.745 -1.833 45.438", "Mo -4.306 -6.435 45.447", "Si -3.021 -4.109 45.437", "Si -3.670 -0.676 47.697", "Mo -6.232 -5.280 47.701", "Si -4.945 -2.953 47.697", "Si -9.443 -11.072 49.956", "Mo -8.156 -4.124 49.956", "Si -6.870 -1.796 49.956", "Si -3.668 -9.917 52.217", "Mo -2.382 -2.969 52.217", "Si -1.095 -0.641 52.217", "Si -9.442 -6.452 45.432", "Mo -4.308 -11.051 45.446", "Si -3.017 -8.724 45.429", "Si -3.669 -5.297 47.697", "Mo -6.232 -9.898 47.702", "Si -4.944 -7.572 47.696", "Si -5.594 -4.143 49.956", "Mo -8.156 -8.744 49.956", "Si -6.870 -6.415 49.956", "Si -7.518 -2.988 52.217", "Mo -10.081 -7.589 52.217", "Si -8.794 -5.261 52.217", "Si -5.596 -4.145 45.436", "Mo -8.155 -8.744 45.442", "Si -6.871 -6.419 45.432", "Si -7.519 -2.987 47.696", "Mo -10.081 -7.589 47.701", "Si -8.794 -5.263 47.695", "Si -1.744 -1.833 49.956", "Mo -4.307 -6.434 49.956", "Si -3.020 -4.106 49.956", "Si -3.668 -0.678 52.217", "Mo -6.231 -5.279 52.217", "Si -4.944 -2.951 52.217", "Si -5.593 -8.759 45.435", "Mo -4.308 -1.815 45.451", "Si -6.869 -11.033 45.438", "Si -7.519 -7.606 47.695", "Mo -6.232 -0.659 47.701", "Si -8.794 -9.881 47.695", "Si -9.443 -6.452 49.956", "Mo -4.307 -11.053 49.956", "Si -3.020 -8.725 49.956", "Si -3.668 -5.297 52.217", "Mo -6.231 -9.899 52.217", "Si -4.944 -7.570 52.217"], "doped": ["Si -3.856 -9.312 7.834", "Si -5.780 -1.961 9.119", "Si -5.775 -0.031 10.478", "Si -3.849 -3.841 11.839", "Si -3.845 -1.916 13.200", "Si -1.919 -5.767 14.560", "Si -1.915 -3.842 15.922", "Si -7.688 -7.690 17.282", "Si -3.856 -5.462 7.834", "Si -9.630 -9.660 9.119", "Si -9.625 -7.730 10.478", "Si -7.699 -11.541 11.839", "Si -7.695 -9.615 13.199", "Si -1.919 -1.917 14.561", "Si -5.764 -11.541 15.922", "Si -7.688 -3.841 17.284", "Si -7.705 -9.312 7.834", "Si -1.931 -1.961 9.119", "Si -1.926 -0.031 10.478", "Si -7.699 -3.841 11.839", "Si -7.695 -1.916 13.200", "Si -5.768 -5.767 14.560", "Si -5.764 -3.842 15.922", "Si -3.838 -7.690 17.282", "Si -7.705 -5.462 7.834", "Si -5.781 -9.660 9.119", "Si -5.775 -7.730 10.478", "Si -3.849 -11.541 11.838", "Si -3.845 -9.616 13.199", "Si -5.769 -1.918 14.561", "Si -9.614 -11.541 15.922", "Si -3.838 -3.841 17.284", "Si -7.705 -1.613 7.833", "Si -5.780 -5.810 9.119", "Si -5.775 -3.881 10.479", "Si -3.849 -7.691 11.838", "Si -3.845 -5.766 13.199", "Si -9.618 -9.617 14.560", "Si -9.614 -7.692 15.921", "Si -7.688 -11.539 17.284", "Si -3.856 -1.613 7.833", "Si -9.630 -5.810 9.119", "Si -1.925 -3.881 10.479", "Si -7.699 -7.691 11.839", "Si -7.695 -5.766 13.199", "Si -5.768 -9.617 14.560", "Si -5.764 -7.692 15.921", "Si -3.838 -11.539 17.284", "H -3.856 -7.839 7.631", "H -3.856 -9.879 6.461", "H -3.855 -6.029 6.461", "H -3.856 -3.989 7.631", "H -7.705 -7.839 7.631", "H -7.705 -9.879 6.461", "H -7.705 -3.989 7.631", "H -7.705 -6.029 6.461", "H -7.705 -0.140 7.630", "H -7.705 -2.180 6.460", "H -3.856 -0.140 7.631", "H -3.856 -2.179 6.460", "Si -7.684 -5.766 18.644", "Si -5.758 -9.611 20.006", "Si -5.753 -7.688 21.371", "Si -3.827 -11.532 22.726", "Si -3.823 -9.612 24.096", "Si -5.750 -1.914 25.439", "Si -5.741 0.001 26.807", "Si -3.815 -3.804 28.164", "Si -7.684 -1.915 18.644", "Si -5.758 -5.765 20.006", "Si -5.754 -3.840 21.364", "Si -3.828 -7.686 22.736", "Si -3.823 -5.759 24.096", "Si -9.593 -9.613 25.457", "Si -9.582 -7.683 26.813", "Si -3.822 0.004 28.180", "Si -3.834 -5.766 18.644", "Si -9.607 -9.611 20.007", "Si -9.603 -7.687 21.372", "Si -7.677 -11.537 22.727", "Si -7.672 -9.614 24.092", "Si -1.898 -1.911 25.439", "Si -1.900 0.003 26.811", "Si -7.673 -3.825 28.191", "Si -3.834 -1.914 18.644", "Si -1.908 -5.766 20.005", "Si -1.904 -3.840 21.364", "Si -7.676 -7.686 22.733", "Si -7.671 -5.756 24.091", "Si -5.749 -9.613 25.458", "Si -5.744 -7.681 26.812", "Si 0.033 -0.012 28.160", "Si -7.684 -9.613 18.644", "Si -1.908 -1.913 20.005", "Si -5.754 -11.536 21.366", "Si -7.677 -3.837 22.724", "Si -7.675 -1.909 24.080", "Si -5.748 -5.753 25.457", "Si -5.751 -3.823 26.818", "Si -3.812 -7.677 28.160", "Si -3.834 -9.613 18.645", "Si -5.757 -1.913 20.005", "Si -9.603 -11.536 21.365", "Si -3.827 -3.841 22.724", "Si -3.825 -1.917 24.082", "Si -1.893 -5.755 25.456", "Si -1.889 -3.823 26.811", "Si -7.660 -7.681 28.187", "Si -3.808 -1.905 29.570", "Si -1.922 -5.734 30.890", "Si -1.883 -3.840 32.304", "Si -7.698 -7.662 33.397", "Si -7.684 -5.889 34.896", "Si -6.058 -8.822 36.428", "Si -7.662 -9.619 29.535", "Si -1.883 -1.898 30.951", "Si -5.680 -11.502 32.307", "Si -7.639 -3.882 33.657", "Si -7.520 -2.003 35.050", "Si -5.911 -6.353 36.378", "Si -7.663 -1.908 29.571", "Si -5.709 -5.726 30.873", "Si -5.707 -3.847 32.305", "Si -3.898 -7.680 33.616", "Si -3.885 -5.762 35.087", "Si -9.547 -8.867 36.228", "Si -3.808 -9.627 29.483", "Si -5.733 -1.913 30.939", "Si -9.566 -11.509 32.273", "Si -3.787 -3.799 33.703", "Si -3.694 -1.774 35.009", "Si -9.581 -6.400 36.206", "Si -3.812 -5.732 29.496", "Si -9.612 -9.622 30.865", "Si -9.687 -7.690 32.198", "Si -7.633 -11.449 33.627", "Si -7.695 -9.444 34.877", "Si -1.756 -1.772 36.379", "Si -7.669 -5.752 29.552", "Si -5.704 -9.641 30.856", "Si -5.736 -7.693 32.150", "Si -7.592 -0.013 33.697", "Si -3.830 -9.612 35.108", "Si -5.569 -1.844 36.439", "Si -7.608 -3.083 38.633", "Ti -10.021 -7.603 38.527", "Si -8.759 -5.286 38.358", "Si -1.774 -1.856 40.956", "Mo -4.301 -6.431 40.953", "Si -3.032 -4.114 40.912", "Si -3.682 -0.670 43.188", "Mo -6.234 -5.288 43.196", "Si -4.953 -2.949 43.184", "Si -3.527 -5.383 38.767", "Mo -6.175 -9.904 38.743", "Si -4.886 -7.559 38.620", "Si -5.607 -4.145 40.945", "Mo -8.167 -8.744 40.901", "Si -6.870 -6.414 40.880", "Si -7.526 -2.990 43.162", "Mo -10.080 -7.589 43.187", "Si -8.800 -5.272 43.159", "Si -3.615 -9.894 38.777", "Mo -2.434 -2.963 38.676", "Si -1.157 -0.777 38.824", "Si -5.589 -8.741 40.893", "Mo -4.318 -1.807 40.951", "Si -6.896 -11.041 40.918", "Si -7.525 -7.606 43.145", "Mo -6.239 -0.658 43.197", "Si -8.800 -9.879 43.159", "Si -7.459 -7.588 38.645", "Mo -6.294 -0.672 38.685", "Si -8.751 -9.932 38.434", "Si -9.421 -6.438 40.806", "Mo -4.322 -11.053 40.948", "Si -3.004 -8.698 40.906", "Si -3.668 -5.299 43.173", "Mo -6.240 -9.899 43.188", "Si -4.949 -7.574 43.179", "Si -3.721 -0.640 38.666", "Mo -6.198 -5.266 38.713", "Si -5.109 -2.859 38.810", "Si -9.456 -11.058 40.867", "Mo -8.165 -4.100 40.960", "Si -6.901 -1.797 40.900", "Si -3.671 -9.912 43.163", "Mo -2.397 -2.967 43.204", "Si -1.101 -0.643 43.189", "Si -4.757 -11.023 36.900", "Si -4.451 -4.073 37.002", "Si -9.449 -11.069 45.430", "Mo -8.162 -4.125 45.448", "Si -6.874 -1.797 45.431", "Si -3.671 -9.914 47.694", "Mo -2.384 -2.970 47.706", "Si -1.097 -0.642 47.694", "Si -5.594 -8.762 49.956", "Mo -4.307 -1.814 49.956", "Si -6.870 -11.035 49.956", "Si -7.518 -7.607 52.217", "Mo -6.231 -0.659 52.217", "Si -8.794 -9.880 52.217", "Si -1.749 -1.833 45.438", "Mo -4.311 -6.436 45.451", "Si -3.025 -4.111 45.438", "Si -3.672 -0.675 47.696", "Mo -6.234 -5.280 47.704", "Si -4.948 -2.953 47.696", "Si -9.443 -11.072 49.956", "Mo -8.156 -4.124 49.956", "Si -6.870 -1.796 49.956", "Si -3.668 -9.917 52.217", "Mo -2.382 -2.969 52.217", "Si -1.095 -0.641 52.217", "Si -9.446 -6.452 45.430", "Mo -4.313 -11.051 45.449", "Si -3.022 -8.724 45.425", "Si -3.671 -5.297 47.697", "Mo -6.234 -9.898 47.704", "Si -4.946 -7.573 47.695", "Si -5.594 -4.143 49.956", "Mo -8.156 -8.744 49.956", "Si -6.870 -6.415 49.956", "Si -7.518 -2.988 52.217", "Mo -10.081 -7.589 52.217", "Si -8.794 -5.260 52.217", "Si -5.600 -4.145 45.435", "Mo -8.160 -8.745 45.446", "Si -6.876 -6.421 45.430", "Si -7.521 -2.986 47.693", "Mo -10.083 -7.589 47.703", "Si -8.796 -5.264 47.693", "Si -1.744 -1.833 49.956", "Mo -4.307 -6.434 49.956", "Si -3.020 -4.106 49.956", "Si -3.668 -0.678 52.217", "Mo -6.231 -5.279 52.217", "Si -4.944 -2.951 52.217", "Si -5.599 -8.760 45.434", "Mo -4.312 -1.815 45.455", "Si -6.875 -11.033 45.435", "Si -7.521 -7.606 47.693", "Mo -6.234 -0.659 47.704", "Si -8.797 -9.882 47.692", "Si -9.443 -6.452 49.956", "Mo -4.307 -11.053 49.956", "Si -3.020 -8.725 49.956", "Si -3.668 -5.297 52.217", "Mo -6.231 -9.898 52.217", "Si -4.944 -7.570 52.217"]}, "notes_on_the_results": {"warnings": ["At the interface r²SCAN puts Ti 0.29 eV lower in place of Si, so the main values aren't those of its lowest site."]}, "run_times": ["r²SCAN relaxation in our DFT code, 16 runs (251 to 252 atoms): 358 to 691 s each on 16 vCPUs (AMD EPYC, Intel Xeon).", "search of the dopant's sites with the learned potential PET-MAD (251 atoms): 1,400 s on 16 vCPUs (AMD EPYC).", "r²SCAN single point in our DFT code, 13 runs (2 to 252 atoms): 3 to 393 s each on 16 vCPUs (AMD EPYC).", "r²SCAN single point in our DFT code, 11 runs (251 to 502 atoms): 242 to 622 s each on 32 vCPUs (AMD EPYC).", "r²SCAN relaxation in our DFT code, 4 runs (252 to 502 atoms): 525 to 897 s each on 32 vCPUs (AMD EPYC).", "r²SCAN single point in our DFT code (252 atoms): 596 s on 60 vCPUs (Intel Xeon).", "HSE06 single point in our DFT code, 10 runs (251 atoms): 120 to 586 s each on 32 vCPUs (AMD EPYC).", "HSE06 single point in our DFT code (2 atoms): 7 s on 16 vCPUs (AMD EPYC).", "HSE06 single point in our DFT code (3 atoms): 37 s on 16 vCPUs (AMD EPYC).", "r²SCAN band edges of a bulk crystal in our DFT code, 2 runs (2 atoms): 5 s each on 16 vCPUs (AMD EPYC).", "HSE06 band edges of a bulk crystal in our DFT code (2 atoms): 7 s on 16 vCPUs (AMD EPYC)."]}